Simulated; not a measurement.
{"defect": "interstitial N", "place": "0.4 Å into the Si from interface 1, the (001) interface of Si₀.₇₅Ge₀.₂₅ under Si", "stack": "Si₀.₇₅Ge₀.₂₅ on Si(001)", "series": ["an interstitial at one place by the interface (at atom Si125) in a stack of Si₀.₇₅Ge₀.₂₅ on Si(001), by its element"], "model": "The clean cell has 240 atoms and is 12.2 × 12.2 Å in the plane. It repeats 17 Å of Si₀.₇₅Ge₀.₂₅ and 16 Å of Si, with no vacuum. The cell is a coherent (001) superlattice of 17 Å of Si₀.₇₅Ge₀.₂₅ and 16 Å of Si, with Si's r²SCAN lattice constant in the plane (a = 5.444 Å). The Si₀.₇₅Ge₀.₂₅ is compressed by 0.9%. The alloy is quasi-random, with nearly its mean composition in each plane, and its band edges are those of a small cell that was chosen to match larger random ones'. It was built from the ideal lattices, and r²SCAN relaxed its atoms and, with the alloy ordered, its period.", "method": "Plane-wave PAW DFT in our DFT code, with waves that fade out about a cutoff of 510 eV and end at 561, the one k-point (¼, ¼, ¼) and 0.01 eV of Gaussian smearing. The meta-GGA r²SCAN and the screened hybrid HSE06 each relaxed all the atoms, at a fixed lattice. The learned potential PET-MAD, which knows no charge, relaxed 70 starts near this site and proposed 32 forms. Rough neutral single points, and then the relaxed states' orbitals, suggested which charges could be stable with the Fermi level between about -0.3 and 1.1 eV on HSE06's scale below. No charge past ±4 was tried, nor past ±2 in a cell that differs from the clean one only by an O atom or an added H. r²SCAN relaxed the likeliest forms, and some that were built by rule, with the charge +1, 0 or −1. In each charge that it held, it also relaxed any new form among the lowest two that another learned potential found from those forms and 32 or more distortions. That search had two rounds, whose starts and forms are counted together, repeats included. The second had more and other distortions, and handed up to twice as many forms to r²SCAN. HSE06 relaxed the lowest of them and further starts, with the charge +1, 0 or −1. Each charge's lowest state was then solved again, in every functional, with a free spin and a search for lower electronic states. A charge counts only if it stays at the defect. Its periodic images are removed by this study's own solution of Komsa and Pasquarello's model, with a Gaussian charge and a fitted dipole between layers of calculated permittivity, lined up at the far atoms. As a check, HSE06 relaxed each state again in a cell of twice the area, without that search. A layer's band edges are calculated apart, in the same functional on a k-mesh, and lined up by the potential at its inner atoms. They are the bulk material's, and lack a thin layer's confinement, though a monolayer's are those of the lone sheet. A crystal's have r²SCAN's shift from spin–orbit coupling, which nothing else has, and a glass's lie in the tails of its bands. No energy has vibrations or temperature.", "known_errors": "Against 10 measured levels of dangling bonds at Si and SiC under SiO₂, HSE06 was 0.58 eV off on average (28% of the gap). That failed our check, as it did no better between like cases than predicting no change. On Si its +1/0 levels were on average 0.31 eV too low (28%), and its 0/−1 levels 0.13 eV too high (12%). On SiC those of a C adatom over a second-layer C, which may not be the measured centre, were 2.01 eV too high (62%). Against 46 measured levels of main-group defects in bulk crystals, placed in the middle of such stacks' channels, HSE06 gave a value for 43, and was 0.13 eV off on average (7% of the gap). That missed our marks, but beat predicting no change between like cases. Against 24 measured levels of transition metals placed likewise, HSE06 was 0.18 eV off on average (13% of the gap). That passed our check. Against 7 measured valence offsets of heterojunctions, HSE06 was 0.12 eV off on average (23% of their size). That missed our marks, but beat predicting no change between like cases. HSE06's isotropic hyperfine couplings were a median of 22% from 9 measured ones. That missed our marks, but beat predicting no change between like cases. This stack's HSE06 barrier for holes from Si₀.₇₅Ge₀.₂₅ into Si, as a mean over its interfaces, is 0.04 eV (21%) over the median of 4 laboratories' measurements. A 4×4 k-mesh moved r²SCAN's formation energies of seven defects by up to 0.03 eV (about 1%) in a stack on Si that is 12 Å wide, and a Si vacancy's by 0.18 eV (about 5%) in one of 11 Å. The search for forms had one round unless the method says two, and it can miss a lower one, above all in a glass. After one round, a harder search put some charge over 0.1 eV lower in r²SCAN in 18 of 70 random defects, by 0.55 eV on average (19% of those formation energies) and up to 1.3. After two, a third round did so in 8 of 50 others, by 0.47 eV on average (23% of those formation energies) and up to 1.0. A state with fewer than two unpaired electrons had our DFT code's light search for lower electronic states, and its standard one lowered none of 180 such states. In 139 defects, VASP's r²SCAN levels on the same structures differed by 0.02 eV on average (0.8% of the first layer's HSE06 gap).", "conventions": "Edges, levels and orbitals count from each functional's own valence edge of Si₀.₇₅Ge₀.₂₅, where that layer comes nearest to the defect. A formation energy has the Fermi level there, and exchanges atoms with N₂ molecules. Atoms keep their numbers in the clean stack. The near atoms' places count from the defect's centre, with z across the layers. Each is at its periodic image nearest that, so a bond may cross the cell's edge. An IAO charge is an atom's charge in our DFT code's intrinsic atomic orbitals. A distortion includes any shift of whole layers against each other, which so small a cell can exaggerate.", "band_edges_eV": {"HSE06": {"Si₀.₇₅Ge₀.₂₅": {"valence": 0.0, "conduction": 0.91}, "Si": {"valence": -0.26, "conduction": 0.86}}, "HISS": {"Si₀.₇₅Ge₀.₂₅": {"valence": 0.0, "conduction": 1.17}, "Si": {"valence": -0.28, "conduction": 1.12}}, "TASK": {"Si₀.₇₅Ge₀.₂₅": {"valence": 0.0, "conduction": 0.83}, "Si": {"valence": -0.25, "conduction": 0.75}}, "r²SCAN": {"Si₀.₇₅Ge₀.₂₅": {"valence": 0.0, "conduction": 0.57}, "Si": {"valence": -0.24, "conduction": 0.52}}, "G₀W₀ from HSE06, in the bulk crystal, on HSE06's scale, with no like correction to the defect's levels": {"known_error": "G₀W₀'s edges aren't shown to be better than the hybrids'. It has no vertex terms or vibrations, its gap of Si is 1.41 eV, or 26% over the 1.12 measured at room temperature, and a start from r²SCAN made seven crystals' gaps 6 to 15% narrower.", "Si₀.₇₅Ge₀.₂₅": {"valence": -0.55, "conduction": 0.62}, "Si": {"valence": -0.81, "conduction": 0.6}}}, "lowest held charges as the Fermi level rises through the gap of Si₀.₇₅Ge₀.₂₅": {"HSE06": ["+1", "0", "−1"], "HISS": ["+1", "0", "−1"], "TASK": ["+1", "0", "−1"], "r²SCAN": ["+1", "0", "−1"]}, "charge_transition_levels": [{"charges": "+1/0", "eV": {"HSE06": 0.24, "HISS": 0.38, "TASK": 0.05, "r²SCAN": 0.01}, "against Si₀.₇₅Ge₀.₂₅": {"in the gap": ["HSE06", "HISS", "TASK", "r²SCAN"]}, "in_HSE06": {"both_charges_can_be_the_lowest": true, "mass_weighted_distortion_angstrom_root_u": 1.9, "from the edges of Si₀.₇₅Ge₀.₂₅, eV": {"over_valence": 0.24, "under_conduction": 0.67}, "from the edges of Si, eV": {"over_valence": 0.5, "under_conduction": 0.62}, "at the fixed atoms of charge +1": {"vertical_level_eV": 0.33, "relaxation_energy_eV": 0.09}, "at the fixed atoms of charge 0": {"vertical_level_eV": 0.08, "relaxation_energy_eV": 0.16}, "eV in a cell of twice the area": 0.24}}, {"charges": "0/−1", "eV": {"HSE06": 0.6, "HISS": 0.77, "TASK": 0.31, "r²SCAN": 0.34}, "against Si₀.₇₅Ge₀.₂₅": {"in the gap": ["HSE06", "HISS", "TASK", "r²SCAN"]}, "in_HSE06": {"both_charges_can_be_the_lowest": true, "mass_weighted_distortion_angstrom_root_u": 11.2, "note": "The two charges differ in their bonds, so the distortion and any relaxation energy include that rebonding, which may have a barrier.", "from the edges of Si₀.₇₅Ge₀.₂₅, eV": {"over_valence": 0.6, "under_conduction": 0.31}, "from the edges of Si, eV": {"over_valence": 0.86, "under_conduction": 0.26}, "at the fixed atoms of charge −1": {"vertical_level_eV": -0.08, "relaxation_energy_eV": 0.68}, "eV in a cell of twice the area": 0.62}}], "U = E(q+1) + E(q−1) − 2E(q), in eV, by q": {"0": {"HSE06": 0.36, "HISS": 0.38, "TASK": 0.26, "r²SCAN": 0.33}}, "charge_states": [{"charge": "+1", "formation_energy_eV": {"HSE06": 1.12, "HISS": 0.96, "r²SCAN": 1.14}, "in_HSE06": {"net_spin_moment_mu_B": 0, "atoms": [{"atom": "N241", "bonds_angstrom": {"Si116": 1.693, "Si126": 1.783, "Si125": 1.784}, "bond_angles_degrees": [108.7, 108.9, 142.4], "iao_charge": -1.04}, {"atom": "Si116", "bonds_angstrom": {"N241": 1.693, "Si110": 2.282, "Si101": 2.288}, "bond_angles_degrees": [113.5, 114.9, 131.6], "iao_charge": 0.68, "iao_charge_in_the_clean_stack": 0.0}, {"atom": "Si125", "bonds_angstrom": {"N241": 1.784, "Si131": 2.334, "Si140": 2.336, "Si115": 2.482}, "bond_angles_degrees": [104.1, 105.0, 105.4, 105.5, 116.0, 121.5], "iao_charge": 0.43, "iao_charge_in_the_clean_stack": 0.0}, {"atom": "Si126", "bonds_angstrom": {"N241": 1.783, "Si133": 2.334, "Si136": 2.336, "Si113": 2.478}, "bond_angles_degrees": [104.0, 104.8, 105.3, 105.7, 116.2, 121.5], "iao_charge": 0.43, "iao_charge_in_the_clean_stack": 0.0}], "new_bonds_angstrom": {"Si116–N241": 1.69, "Si125–N241": 1.78, "Si126–N241": 1.78}, "broken_bonds_angstrom": {"Si116–Si125": 2.83, "Si116–Si126": 2.82}, "largest_move_of_a_host_atom_angstrom": {"within 5 Å": 0.64, "beyond": 0.14}, "localised_orbitals": [{"eV": 0.37, "spin": "both", "filling": 0.0, "share_on_the_near_atoms": 0.58, "largest_shares": {"Si116": 0.32}}], "included_correction_for_periodic_images_eV": 0.04, "near_atoms_angstrom": {"N241": [0.0, 0.0, 0.0], "Si116": [0.01, -0.03, -1.69], "Si126": [1.6, 0.52, 0.57], "Si125": [-1.6, -0.53, 0.58], "Si140": [-1.19, -2.49, 1.79], "Si136": [1.21, 2.48, 1.79], "Si131": [-2.46, 1.26, 1.8], "Si133": [2.47, -1.28, 1.78], "Si101": [-0.66, 1.94, -2.65], "Si110": [0.64, -2.02, -2.61], "Si141": [-0.62, 1.86, 3.14], "Si150": [0.63, -1.87, 3.14], "Si113": [3.42, 1.11, -1.01], "Si115": [-3.42, -1.11, -1.01], "Ge111": [-1.23, 3.61, -1.01], "Si112": [1.26, -3.66, -1.03], "Si130": [-0.55, -4.26, 0.36]}}, "change of HSE06's formation energy in a cell of twice the area, eV": -0.01, "higher_forms_without_the_electronic_search": {"r²SCAN": [{"eV_higher": 0.07, "net_spin_moment_mu_B": 0, "new_bonds_angstrom": {"Si125–N241": 1.78, "Si131–N241": 1.7, "Si141–N241": 1.78}, "broken_bonds_angstrom": {"Si125–Si131": 2.78, "Si131–Si141": 2.84}}, {"eV_higher": 0.13, "net_spin_moment_mu_B": 0, "new_bonds_angstrom": {"Si116–N241": 1.78, "Si125–N241": 1.7, "Si140–N241": 1.78}, "broken_bonds_angstrom": {"Si116–Si125": 2.77, "Si125–Si140": 2.87}}, {"eV_higher": 0.16, "net_spin_moment_mu_B": 0, "new_bonds_angstrom": {"Si115–N241": 1.78, "Si125–N241": 1.7, "Si140–N241": 1.78}, "broken_bonds_angstrom": {"Si115–Si125": 2.75, "Si125–Si140": 2.86}}]}}, {"charge": "0", "formation_energy_eV": {"HSE06": 1.36, "HISS": 1.35, "r²SCAN": 1.15}, "in_HSE06": {"net_spin_moment_mu_B": 1, "atoms": [{"atom": "N241", "bonds_angstrom": {"Si116": 1.726, "Si126": 1.762, "Si125": 1.773}, "bond_angles_degrees": [98.9, 118.3, 142.8], "iao_charge": -1.04}, {"atom": "Si116", "bonds_angstrom": {"N241": 1.726, "Si110": 2.282, "Si101": 2.283}, "bond_angles_degrees": [111.8, 112.7, 129.0], "iao_charge": 0.38, "iao_charge_in_the_clean_stack": 0.0}, {"atom": "Si125", "bonds_angstrom": {"N241": 1.773, "Si131": 2.332, "Si140": 2.335, "Si115": 2.456}, "bond_angles_degrees": [103.9, 105.1, 105.5, 106.2, 116.1, 120.7], "iao_charge": 0.45, "iao_charge_in_the_clean_stack": 0.0}, {"atom": "Si126", "bonds_angstrom": {"N241": 1.762, "Si133": 2.338, "Si136": 2.34, "Si113": 2.454}, "bond_angles_degrees": [103.7, 104.6, 105.2, 105.6, 114.7, 123.6], "iao_charge": 0.45, "iao_charge_in_the_clean_stack": 0.0}], "new_bonds_angstrom": {"Si116–N241": 1.73, "Si125–N241": 1.77, "Si126–N241": 1.76}, "broken_bonds_angstrom": {"Si116–Si125": 2.66, "Si116–Si126": 3.0}, "largest_move_of_a_host_atom_angstrom": {"within 5 Å": 0.72, "beyond": 0.14}, "hirshfeld_spins": {"Si116": 0.36, "Si115": 0.06}, "hyperfine_couplings_MHz": [{"atom": "Si116", "isotope": "Si-29", "isotropic": -171.7, "principal_values": [-279.3, -118.3, -117.3]}, {"atom": "Si115", "isotope": "Si-29", "isotropic": -98.9, "principal_values": [-106.1, -99.0, -91.5]}, {"atom": "Si128", "isotope": "Si-29", "isotropic": -91.8, "principal_values": [-104.6, -85.8, -85.0]}, {"atom": "Si125", "isotope": "Si-29", "isotropic": -10.0, "principal_values": [-13.0, -9.6, -7.6]}], "localised_orbitals": [{"eV": 0.07, "spin": "up", "filling": 1.0, "share_on_the_near_atoms": 0.59, "largest_shares": {"Si116": 0.29, "Si115": 0.06, "Si128": 0.05}}], "included_correction_for_periodic_images_eV": 0.0, "near_atoms_angstrom": {"N241": [0.0, 0.0, 0.0], "Si116": [-0.29, -0.13, -1.7], "Si126": [1.6, 0.52, 0.54], "Si125": [-1.59, -0.53, 0.59], "Si136": [1.22, 2.47, 1.78], "Si133": [2.46, -1.27, 1.77], "Si140": [-1.19, -2.49, 1.79], "Si131": [-2.46, 1.26, 1.8], "Si101": [-0.65, 1.92, -2.65], "Si110": [0.65, -1.99, -2.61], "Si115": [-3.38, -1.1, -0.99], "Si141": [-0.61, 1.87, 3.13], "Si150": [0.64, -1.87, 3.13], "Si113": [3.42, 1.11, -0.99], "Ge111": [-1.22, 3.59, -1.03], "Si112": [1.25, -3.65, -1.05], "Si130": [-0.55, -4.25, 0.36]}}, "change of HSE06's formation energy in a cell of twice the area, eV": -0.01, "higher_forms_without_the_electronic_search": {"r²SCAN": [{"eV_higher": 0.05, "net_spin_moment_mu_B": 1, "new_bonds_angstrom": {"Si126–N241": 1.73, "Si133–N241": 1.78, "Si136–N241": 1.77}, "broken_bonds_angstrom": {"Si126–Si136": 3.01}}, {"eV_higher": 0.1, "net_spin_moment_mu_B": 1, "new_bonds_angstrom": {"Si125–N241": 1.76, "Si131–N241": 1.73, "Si141–N241": 1.78}, "broken_bonds_angstrom": {"Si125–Si131": 2.99}}, {"eV_higher": 0.46, "net_spin_moment_mu_B": 1, "new_bonds_angstrom": {"Si125–N241": 1.65, "Si140–N241": 1.66}, "broken_bonds_angstrom": {"Si125–Si140": 3.19}}, {"eV_higher": 0.52, "net_spin_moment_mu_B": 1, "new_bonds_angstrom": {"Si140–N241": 1.66, "Si150–N241": 1.65}, "broken_bonds_angstrom": {"Si140–Si150": 3.18}}]}}, {"charge": "−1", "formation_energy_eV": {"HSE06": 1.97, "HISS": 2.12, "r²SCAN": 1.48}, "in_HSE06": {"net_spin_moment_mu_B": 0, "atoms": [{"atom": "N241", "bonds_angstrom": {"Si140": 1.637, "Si125": 1.639}, "bond_angles_degrees": [141.2], "iao_charge": -1.16}, {"atom": "Si125", "bonds_angstrom": {"N241": 1.639, "Si116": 2.315, "Si115": 2.323, "Si131": 2.345}, "bond_angles_degrees": [90.4, 102.0, 111.6, 114.8, 116.6, 119.6], "iao_charge": 0.51, "iao_charge_in_the_clean_stack": 0.0}, {"atom": "Si140", "bonds_angstrom": {"N241": 1.637, "Si130": 2.303, "Si150": 2.33, "Si145": 2.35}, "bond_angles_degrees": [88.6, 108.0, 112.1, 114.4, 114.9, 116.9], "iao_charge": 0.51, "iao_charge_in_the_clean_stack": 0.0}], "new_bonds_angstrom": {"Si125–N241": 1.64, "Si140–N241": 1.64}, "broken_bonds_angstrom": {"Si125–Si140": 3.09}, "largest_move_of_a_host_atom_angstrom": {"within 5 Å": 0.37, "beyond": 0.15}, "localised_orbitals": [{"eV": -0.13, "spin": "both", "filling": 1.0, "share_on_the_near_atoms": 0.62, "largest_shares": {"N241": 0.25, "Si115": 0.06, "Si125": 0.06, "Si150": 0.06}}], "included_correction_for_periodic_images_eV": 0.06, "near_atoms_angstrom": {"Si116": [0.0, 0.15, -1.18], "Si126": [1.79, 0.54, 0.3], "Si125": [-1.89, -0.35, 0.06], "N241": [-1.22, -1.77, 0.53], "Si110": [0.54, -1.82, -2.35], "Si136": [1.25, 2.34, 1.69], "Si133": [2.4, -1.27, 1.69], "Si131": [-2.46, 1.26, 1.67], "Si101": [-0.58, 1.91, -2.56], "Si140": [-1.08, -2.74, 1.85], "Si141": [-0.6, 1.78, 3.04], "Si150": [0.67, -1.92, 3.16], "Si113": [3.63, 1.19, -1.03], "Si112": [1.18, -3.66, -1.0], "Ge111": [-1.2, 3.66, -1.06], "Si115": [-3.76, -1.07, -1.12], "Si130": [-0.5, -4.47, 0.43], "Si145": [-3.02, -3.12, 3.1]}}, "change of HSE06's formation energy in a cell of twice the area, eV": 0.01, "higher_forms_without_the_electronic_search": {"r²SCAN": [{"eV_higher": 0.04, "net_spin_moment_mu_B": 0, "new_bonds_angstrom": {"Si116–N241": 1.64, "Si126–N241": 1.64}, "broken_bonds_angstrom": {"Si116–Si126": 3.1}}, {"eV_higher": 0.2, "net_spin_moment_mu_B": 0, "new_bonds_angstrom": {"Si116–N241": 1.75, "Si125–N241": 1.78, "Si126–N241": 1.75}, "broken_bonds_angstrom": {"Si116–Si126": 3.08}}, {"eV_higher": 0.26, "net_spin_moment_mu_B": 0, "new_bonds_angstrom": {"Si125–N241": 1.72, "Si131–N241": 1.73, "Si141–N241": 1.89}, "broken_bonds_angstrom": {"Si125–Si131": 3.06}}]}}], "agreement_of_the_functionals": {"formation_energies_of_one_sign": "3 of 3"}, "run_times": ["r²SCAN relaxation in our DFT code (240 atoms): 38 s on 16 vCPUs (AMD EPYC).", "search of the defect's forms with the learned potential PET-MAD, 2 runs (241 atoms): 318 to 418 s each on 16 vCPUs (AMD EPYC).", "r²SCAN single point with a search for lower states in our DFT code (240 atoms): 121 s on 16 vCPUs (AMD EPYC).", "r²SCAN rough single points on the proposed forms in our DFT code, 7 runs (241 atoms): 136 to 253 s each on 16 vCPUs (AMD EPYC 9755, Intel Xeon 6975P-C, Intel Xeon Platinum 8488C).", "r²SCAN relaxation in our DFT code, 25 runs (240 to 241 atoms): 10 to 29 s each on one H100.", "relaxations with a learned potential, and not DFT, 6 runs (241 atoms): 6 to 13 s each on one shared H100.", "r²SCAN single point with a search for lower states in our DFT code, 3 runs (241 atoms): 12 to 16 s each on one H100.", "HSE06 relaxation in our DFT code, 2 runs (240 to 480 atoms): 15 to 34 s each on one H200.", "HSE06 single point with a search for lower states in our DFT code (240 atoms): 36 s on one H200.", "HSE06 relaxation in our DFT code, 6 runs (241 to 481 atoms): 15 to 71 s each on one H100.", "HSE06 single point with a search for lower states in our DFT code, 6 runs (241 atoms): 37 to 64 s each on one H100.", "HISS single point with a search for lower states in our DFT code, 3 runs (241 atoms): 54 to 65 s each on one H100.", "HISS single point with a search for lower states in our DFT code (240 atoms): 59 s on one H200.", "TASK single point with a search for lower states in our DFT code, 3 runs (241 atoms): 12 to 15 s each on one H100.", "TASK single point with a search for lower states in our DFT code (240 atoms): 140 s on 16 vCPUs (AMD EPYC)."]}